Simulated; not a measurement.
{"formula": "FeB2O4", "space_group": "P-1", "property": "magnetic ground state among collinear orders", "method": {"name": "r²SCAN+U (U = 2.5 eV on Fe)", "program": "dft", "known_error": "On oxides and halides with a U in our tests, it told rightly whether a magnet has a net moment or is an antiferromagnet in 158 of 184, missed measured ordered moments by 0.3 μB on average, and gave an order to 10 of 11 that really have none."}, "notes": ["The moments are spins alone, and a site's is that within a sphere whose radius is about 0.4 of its atom's shortest bond.", "A label such as O4 counts that element's sites, in the structure's order.", "In our tests on oxides, the gap in r²SCAN with a U missed measured ones by 0.5 eV on average, and was about as often too wide as too narrow.", "With a U, an order of the d orbitals can distort a crystal far more than it really does."], "caution": "Some of these results are doubtful; see the notes after them.", "structure": {"cell": {"a": 4.434, "b": 5.5, "c": 5.569, "alpha": 61.46, "beta": 74.77, "gamma": 74.45}, "sites": [["Fe", "2i", 0.245, 0.3428, 0.1626], ["B", "2i", 0.1225, 0.0789, 0.797], ["B", "2i", 0.379, 0.7047, 0.4184], ["O", "2i", 0.0211, 0.7976, 0.9957], ["O", "2i", 0.038, 0.7773, 0.4403], ["O", "2i", 0.4626, 0.0532, 0.728], ["O", "2i", 0.4785, 0.5084, 0.6975]], "relaxed_in": "r²SCAN+U (U = 2.5 eV on Fe)", "starting_structure": "a calculated one from the Materials Project"}, "values": {"magnetic_order": "antiferromagnetic", "kind_of_order_is_decided_in_this_method": true, "net_moment_μB_per_formula_unit": 0.0, "site_moments_μB": {"Fe": [3.48, -3.48], "O4": [0.04, -0.04]}, "list_of_orders": [{"order": "spins opposed in none of the Fe–Fe pairs at 2.84 Å, none at 4.46 Å, all at 4.69 Å and all at 5.54 Å", "energy_meV_per_magnetic_atom": -5.0}, {"order": "spins opposed in none of the Fe–Fe pairs at 2.84 Å, half at 4.46 Å, half at 4.69 Å and half at 5.54 Å", "energy_meV_per_magnetic_atom": -3.4}, {"order": "the ground state's order (spins opposed in half of the Fe–Fe pairs at 2.84 Å, 3/4 at 4.46 Å, half at 4.69 Å and all at 5.54 Å)", "energy_meV_per_magnetic_atom": -3.3}, {"order": "spins opposed in half of the Fe–Fe pairs at 2.84 Å, 3/4 at 4.46 Å, all at 4.69 Å and half at 5.54 Å", "energy_meV_per_magnetic_atom": -1.5}, {"order": "spins opposed in all of the Fe–Fe pairs at 2.84 Å, half at 4.46 Å, none at 4.69 Å and all at 5.54 Å", "energy_meV_per_magnetic_atom": -0.2}, {"order": "parallel spins", "energy_meV_per_magnetic_atom": 0}]}, "ground_state": {"method": "r²SCAN+U", "program": "dft", "energy_above_hull_meV_per_atom": 17}, "notes_on_the_results": {"notes": ["By their coarse meshes of k-points, the list's energies can be several meV off.", "The crystal's relaxation began in space group C2/c with 14 atoms in the primitive cell, and didn't keep that symmetry.", "Spins are opposed in all of the Fe–Fe pairs at 2.84 Å and in none at 2.89 Å. The spins form alternating (1 −1 1) layers, 2.3 Å apart.", "This is the lowest state found from ten collinear starts. The list's distances and energies, per Fe, are from rougher runs with fewer k-points, on the structure relaxed from parallel spins. With the two compared states relaxed and with the full k-points, this state lies 14.2 meV per Fe below parallel spins. The order that is lowest in the list ends 9.6 meV per Fe above this one. The list leaves out further states, from +0.3 up.", "This order ends lower than in the list, after a relaxation that strains the crystal by up to 1.3% and shifts atoms by up to 0.05 Å.", "The electrons with a U may settle in several states, and this is the lowest that a search found in this cell. The orbitals with a U have less symmetry than the starting structure, and the atoms were free to follow. A run that starts from free atoms' orbitals, with high parallel spins, ends instead in another insulating state. Before DFT's relaxation, which may have begun from a structure that a learned potential had relaxed, that lies 75 meV per atom above the lowest state that a search of the orbitals finds."]}}